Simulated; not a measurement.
{"formula": "La3Pt2Si3", "space_group": "Cmcm", "property": "relaxed structure and formation energy", "method": {"name": "r²SCAN", "program": "dft", "known_error": "On alloys and other crystals with few anions or none in our tests, it missed measured formation enthalpies by 0.05 eV per atom and volumes by 1.5% on average. Its competing phases and elements may have used any of our builds. Put on one zero, their energies agreed within 0.13 meV per atom in nine of ten, but about one magnetic run in fifty ended in another state."}, "notes": ["A learned potential took the relaxation's first steps, and DFT finished it. No distortion of lower symmetry was looked for, except any that an order of spins or orbitals brings, so the crystal may be unstable against one.", "The values with spin–orbit coupling rest on a further run, with no atom moved. All the others leave it out.", "The hull is built from a list of measured and predicted phases of these elements, in the same method. Most of those were relaxed by a learned potential and then loosely by DFT, which in a few left the potential's cell as it was.", "In our tests the cohesive energies of 22 transition metals missed by 0.4 eV per atom on average, and a compound carries its elements' errors in proportion.", "The states at the Fermi level are averaged over about 0.1 eV.", "A label such as La1 counts that element's sites, in the structure's order.", "The formation energy is relative to double hcp La, fcc Pt and diamond Si.", "Our list of phases has no other structure of this formula, so none was compared."], "structure": {"cell": {"a": 4.285, "b": 11.17, "c": 15.609}, "sites": [["La", "4c", 0, 0.0688, 0.25], ["La", "8f", 0, 0.3548, 0.0934], ["Pt", "8f", 0, 0.359, 0.6178], ["Si", "4c", 0, 0.7757, 0.25], ["Si", "8f", 0, 0.0797, 0.0503]], "relaxed_in": "r²SCAN", "before_relaxation": {"source": "a calculated one from the Alexandria database", "space_group": "Cmcm", "cell": {"a": 4.29, "b": 11.15, "c": 15.586}, "sites": [["La", "4c", 0, 0.0695, 0.25], ["La", "8f", 0, 0.3559, 0.0935], ["Pt", "8f", 0, 0.3572, 0.6179], ["Si", "4c", 0, 0.7785, 0.25], ["Si", "8f", 0, 0.0807, 0.0497]]}}, "values": {"formation_energy_eV_per_atom": -1.124, "energy_above_hull_meV_per_atom": 20, "cohesive_energy_eV_per_atom": 5.77, "band_gap_eV": 0.0, "states_at_fermi_level_per_eV_per_atom": 0.37, "unenhanced_sommerfeld_coefficient_mJ_per_K2_per_mol_of_atoms": 0.88, "density_g_per_cm3": 7.92, "volume_Å3_per_atom": 23.35, "magnetic_order": "none", "formation_energy_with_spin_orbit_eV_per_atom": -1.119, "band_gap_with_spin_orbit_eV": 0.0, "states_at_fermi_level_with_spin_orbit_per_eV_per_atom": 0.38, "dimensions_of_bonding": 3, "is_polar": false, "nearest_neighbours_Å": {"Si–Si": 2.37, "Pt–Si": 2.48, "La–Pt": 3.08, "La–Si": 3.12}, "neighbours": {"La1": "4 Pt at 3.08 Å, 5 Si (2 at 3.12, 2 at 3.15 and 1 at 3.27 Å) and 6 La (2 at 4.02 and 4 at 4.03 Å)", "La2": "7 Si (1 at 3.15, 2 at 3.19 and 4 at 3.37 Å), 4 Pt (1 at 3.22, 2 at 3.23 and 1 at 3.30 Å) and 3 La (1 at 4.02 and 2 at 4.03 Å)", "Pt": "3 Si (2 at 2.48 and 1 at 2.55 Å) and 6 La at 3.08 to 3.30 Å", "Si1": "2 Pt at 2.55 Å (108° apart) and 7 La (2 at 3.15, 1 at 3.27 and 4 at 3.37 Å)", "Si2": "1 Si at 2.37 Å, 2 Pt at 2.48 Å and 6 La at 3.12 to 3.37 Å"}, "lowest_mixture_of_other_formulas": [{"formula": "La2PtSi3", "space_group": "P6/mmm", "share_of_atoms": 0.75, "formation_energy_eV_per_atom": -1.102, "structure_is_from": "our own calculations"}, {"formula": "LaPt", "space_group": "Cmcm", "share_of_atoms": 0.25, "formation_energy_eV_per_atom": -1.273, "structure_is_from": "the Materials Project"}], "energy_above_that_mixture_meV_per_atom": 20}, "notes_on_the_results": {"notes": ["The relaxed crystal is itself among the listed phases, one from Alexandria.", "No lower state came from starting with parallel spins."]}, "run_times": {"relaxation_and_ground_state": ["The learned potential PET-MAD, first guess at the structure, which DFT may not use (16 atoms): 11 s on 4 vCPUs (Intel Xeon).", "r²SCAN single point, 2 runs (16 atoms): 19 s (96 k-points, light settings) and 33 s (24 k-points, spin-polarised) on 4 vCPUs (AMD EPYC).", "r²SCAN single point, 3 runs (16 atoms): from 14 s to 14 s (both of those: 96 k-points, spin-polarised, light settings) on 16 vCPUs (AMD EPYC), summing to 42 s.", "r²SCAN relaxation, 2 runs (16 atoms): 16 s (120 k-points, 6 steps) and 30 s (288 k-points, 5 steps) on 16 vCPUs (AMD EPYC).", "r²SCAN single point with band energies (16 atoms, 180 k-points, bands at 130 k-points): 21 s on 16 vCPUs (AMD EPYC).", "r²SCAN single point with density of states (16 atoms, 54 k-points, 432-point k-mesh for the density of states): 22 s on 16 vCPUs (AMD EPYC).", "r²SCAN+SOC single point with density of states (16 atoms, 54 k-points, 432-point k-mesh for the density of states): 64 s on 16 vCPUs (Intel Xeon).", "Together these used 56 vCPU-minutes."]}}